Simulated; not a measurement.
{"formula": "ScAu2Zn2Ga", "space_group": "P-3m1", "property": "optical response and colour of a metal", "method": {"name": "r²SCAN", "program": "dft", "known_error": "In our tests on 21 metals, its reflectance near 633 nm missed the measured one by 4 percentage points in the median, but by 19 to 28 in copper, TiN and AuAl₂, and in an earlier test by 38 in VN."}, "notes": ["The spectrum is that of independent particles, without local fields or spin–orbit coupling. The free electrons' damping isn't calculated, but taken as 0.1 eV. The transitions between bands are smeared by 0.1 eV, and their lifetimes, which would smooth peaks and dips, are left out.", "A reflectance is a flat surface's at normal incidence, and the colour is that of its mirror reflection in daylight. They and ε are means over polarisations. The film is free-standing and has that mean ε, and the sunlight is AM1.5G. The sphere is far smaller than the wavelength, and a value for a range is a mean over photon energy.", "r²SCAN puts the filled d bands of Au too high, so any transitions from them begin too low, in a true metal by some tenths of an eV.", "The lowest plasmon is taken as the first energy at which ε₁ rises through zero with an ε₂ under 2, or under 5 if that zero is sharp. The strongest peak of energy loss can lie far higher. Over 8 eV ε₁ often grazes zero, so the plasmon can be many eV wide, and another zero could have counted. Its energy hasn't been tested against measurement."], "values": {"unscreened_plasma_energy_of_free_electrons_eV": 5.4, "least_unscreened_plasma_energy_over_polarisations_eV": 5.29, "polarisation_of_plasmon_and_onset": "none, as they are those of the mean ε", "lowest_plasmon_eV": 12.65, "interband_onset_eV": null, "reflectance_percent": {"450 nm": 58, "550 nm": 68, "633 nm": 68, "650 nm": 68}, "permittivity_at_633_nm": {"ε1": -12, "ε2": 21}, "interband_ε2": {"0.5 eV": 56, "0.75 eV": 140, "1 eV": 60, "1.25 eV": 32, "1.5 eV": 25, "2 eV": 20, "3 eV": 11, "5 eV": 6.7}, "plasmonic_quality_−ε1/ε2_at_633_nm": 0.6, "colour_CIELAB": {"L*": 86, "a*": -2, "b*": 7, "C*": 8}, "sunlight_absorbed_by_an_opaque_piece_percent": 29, "daylight_through_a_10_nm_film_percent": 23, "width_of_hyperbolic_range_eV": 0.0, "absorption_of_a_small_sphere_in_water_um2_per_um3": {"400 to 700 nm": 17, "700 to 1350 nm": 3.2}, "mean_interband_ε2_from_800_to_2500_nm": 65}, "structure": {"cell": {"a": 4.488, "c": 5.816}, "sites": [["Sc", "1a", 0, 0, 0], ["Au", "2d", "1/3", "2/3", 0.2466], ["Zn", "2d", "1/3", "2/3", 0.7423], ["Ga", "1b", 0, 0, 0.5]], "relaxed_in": "r²SCAN", "starting_structure": "a calculated one from the Alexandria database"}, "ground_state": {"method": "r²SCAN", "program": "dft", "energy_above_hull_meV_per_atom": 66, "magnetic_order": "none"}, "notes_on_the_results": {"notes": ["The free electrons' plasma energy is 5.40 eV (5.3 across c and 5.6 along c). The mean ε₁ first rises through zero at 0.57 eV, but with an ε₂ of 80 that is too damped to count as a plasmon. The lowest zero that is sharp, or has little loss, is the plasmon at 12.65 eV.", "Up to 8 eV, the mean ε₂ of the transitions between bands has a local peak of 145 at 0.8 eV. It is already over 1 at 0.3 eV, the lowest energy that is looked at, so no onset is given. A clear window, in which it stays under 1 just above the plasmon, is looked for only where the plasmon lies under 5 eV.", "At 633 nm, depending on the polarisation, it reflects 69% across c and 66% along c, a contrast of 4 points by the unrounded values.", "The absorption of a small sphere of it in water has no strong, clear peak between 0.5 and 5 eV, but rises to 80 μm² per μm³ by 5 eV. The sphere's plasmon needs ε₁ near −3.5 and a small ε₂.", "From 0.53 eV to 0.77 eV, ε₁ is negative for one polarisation and positive for another. But to count as hyperbolic it has to be larger in size than ε₂ in both, and no such range is 0.05 eV wide. Within that stretch it comes nearest at 0.59 eV, where ε is 28 + 86i across c and −28 + 79i along c."]}, "run_times": {"this_property": ["r²SCAN single point with independent-particle optics (6 atoms, 800 k-points, 81 bands, k·p interpolation between the k-points): 55 s on 4 vCPUs (AMD EPYC)."]}}